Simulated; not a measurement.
{"formula": "Zn2CoWO6", "space_group": "R3", "property": "band gap and magnetic moments under pressure", "method": {"name": "r²SCAN+U (U = 2.3 eV on Co and 3 eV on W), from cells of slightly less and more volume with the shape and atoms relaxed, at 0 K", "program": "dft", "known_error": "In our tests of r²SCAN on nine mostly stiff crystals without moments, the gap's dE/d ln V was on average 1.0 eV from the measured one and its dE/dP 7 meV per GPa, though a soft crystal's error per GPa can be many times that, and those tests say nothing of a magnet's slopes."}, "notes": ["The slopes leave out spin–orbit coupling, which can change them.", "The remaining notes are on the crystal's structure and ground state.", "In our tests on oxides, the gap in r²SCAN with a U missed measured ones by 0.5 eV on average, and was about as often too wide as too narrow.", "r²SCAN+U can choose the wrong magnetic order, or give one to a crystal that really has none."], "values": {"gap_slope_with_pressure_meV_per_GPa": -24.8, "gap_slope_with_log_volume_eV": 4.04, "least_direct_gap_slope_with_log_volume_eV": 3.9, "log_moment_slope_with_log_volume": 0.06, "hydrostatic_bulk_modulus_GPa": 162}, "structure": {"cell": {"a": 5.184, "c": 13.841}, "sites": [["Zn", "3a", 0, 0, 0], ["Zn", "3a", 0, 0, 0.4615], ["Co", "3a", 0, 0, 0.7103], ["W", "3a", 0, 0, 0.2124], ["O", "9b", 0.0147, 0.645, 0.9471], ["O", "9b", 0.0494, 0.3676, 0.7831]], "relaxed_in": "r²SCAN+U (U = 2.3 eV on Co and 3 eV on W)", "starting_structure": "a calculated one from the Materials Project"}, "ground_state": {"method": "r²SCAN+U", "program": "dft", "energy_above_hull_meV_per_atom": 57, "band_gap_eV": 2.62, "band_gap_with_spin_orbit_eV": 2.55, "magnetic_order": "antiferromagnetic"}, "notes_on_the_results": {"notes": ["With 2% less and more volume (steps of 0.02 in ln V), and the shape and atoms relaxed, in the same magnetic order, the pressure changes by +3.43 and −3.07 GPa, which is a bulk modulus of 162 GPa. Each 1% of volume changes a by 0.28% and c by 0.44%.", "The r²SCAN+U gap changes by −81 meV when squeezed and by +81 meV when stretched, so dE/d ln V is 4.04 eV and dE/dP is −24.8 meV per GPa.", "The least direct gap changes by −77 meV when squeezed and by +79 meV when stretched, so its dE/d ln V is 3.90 eV and its dE/dP is −24.0 meV per GPa.", "The integral of the spin density's size, which is 0.30 μB per atom, changes by −0.13% when squeezed and by +0.11% when stretched, so d ln m/d ln V is 0.06.", "The remaining notes are on the crystal's structure and ground state.", "The crystal's relaxation began in space group P1 with 10 atoms in the primitive cell, and ended within 0.03 Å of the higher symmetry of space group R3."]}, "run_times": {"this_property": ["r²SCAN+U relaxation in a fixed cell, 5 runs (20 atoms, 196 k-points, spin-polarised): from 20 s (1 step) to 80 s (6 steps) on 16 vCPUs (Intel Xeon), summing to 4.5 min.", "r²SCAN+U single point with band energies, 3 runs (20 atoms, 196 k-points, spin-polarised): from 27 s (bands at 34 k-points) to 35 s (bands at 28 k-points) on 16 vCPUs (Intel Xeon), summing to 95 s.", "Together these used 97 vCPU-minutes."]}}